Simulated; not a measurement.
{"formula": "Sc5HfGa3", "space_group": "P6_3/mcm", "property": "orbital make-up of the electronic states", "method": {"name": "r²SCAN, with Löwdin's projections of the states", "program": "our DFT code", "known_error": "In our tests on 61 crystals, our DFT code and VASP agreed within 0.05 eV on a centre and 1 point on a share nine times in ten, but another choice of orbitals often changes a share by 10 to 60% of itself, and typically moves a centre by 0.1 eV, or by 0.3 for an early metal's d and 0.7 for a metal's p."}, "notes": ["Our DFT code projects the states on free atoms' orbitals, made orthogonal by Löwdin's method, and our own script averages over energy, so counts and shares are approximate.", "A shell's centre is the mean energy of the middle 80% of its filled states, over all its element's atoms, and its marks are the means around their 10% and 90% points. Its count includes its share of the bonds, so a formally empty shell has one too.", "Energies are from the Fermi level, and states are counted down to −17 eV. A shell may have gaps between its marks, so its centre is a mean and needn't be a level. Weight in a distant band can pull a mark far out, and the centre too.", "Densities of states are of both spins, and are converged to about 5%, except beside narrow peaks and in dips. Those at the Fermi level are averaged over about 0.1 eV, so beside a steep edge they take in its tail.", "The rest of the states lies in shells that aren't named, such as most elements' outer s, or in no orbital, as between the atoms. Most metals' empty p shells aren't projected on, so their neighbours' counts and shares take in part of that weight.", "The d shell of Sc is wide enough to take in part of the neighbours' states, so its weight in the filled states and at the Fermi level can be too high.", "These states are calculated without spin–orbit coupling, which would split Hf 5d."], "caution": "The crystal's structure or ground state is in some doubt; see the notes after the results.", "values": {"filled_shells": {"Sc 3d": {"electrons_per_atom": 1.8, "centre_eV": -1.43, "lower_mark_eV": -4.4, "upper_mark_eV": -0.2}, "Hf 5d": {"electrons_per_atom": 3.0, "centre_eV": -1.61, "lower_mark_eV": -4.7, "upper_mark_eV": -0.3}, "Ga 4s": {"electrons_per_atom": 1.2, "centre_eV": -6.55, "lower_mark_eV": -7.5, "upper_mark_eV": -4.4}, "Ga 4p": {"electrons_per_atom": 2.8, "centre_eV": -2.02, "lower_mark_eV": -3.9, "upper_mark_eV": -0.8}}, "states_at_the_fermi_level_per_eV_per_atom": 0.78, "mean_states_per_eV_per_atom_in_ranges_from_the_fermi_level": {"−1.5 to 0 eV": 0.8, "−0.3 to 0 eV": 0.71, "0 to 0.3 eV": 0.79, "0 to 1.5 eV": 0.82}, "shares_at_the_fermi_level_percent": {"Sc 3d": 71, "Hf 5d": 16, "Ga 4p": 8, "the rest": 5}, "states_at_the_fermi_level_per_eV_per_atom_of_its_element": {"Sc 3d": 0.99, "Hf 5d": 1.11, "Ga 4s": 0.01, "Ga 4p": 0.18}}, "structure": {"cell": {"a": 8.302, "c": 6.065}, "sites": [["Sc", "4d", "1/3", "2/3", 0], ["Sc", "6g", 0.3321, 0, 0.25], ["Hf", "2b", 0, 0, 0], ["Ga", "6g", 0.6676, 0, 0.25]], "relaxed_in": "r²SCAN", "starting_structure": "a calculated one from the Alexandria database"}, "ground_state": {"method": "r²SCAN", "program": "our DFT code", "energy_above_hull_meV_per_atom": 37, "magnetic_order": "ferromagnetic", "kind_of_order_is_decided_in_this_method": false}, "notes_on_the_results": {"notes": ["Within 1.5 eV of the Fermi level the density of states, per eV and atom and averaged over about 0.1 eV, is highest (1.25) at −1.15 eV. It stays above half of that from −2.12 to −0.73 eV, which reaches beyond those 1.5 eV. Within 1.5 eV of the Fermi level it is lowest (0.43) at −0.50 eV.", "The remaining notes are on the crystal's structure and ground state.", "The magnetic order is undecided, since the lowest states are too close to rank with confidence. DFT often gives a metal weak moments that the real one lacks, so this one's may not be real."]}, "run_times": {"this_property": ["Our DFT code, r²SCAN single point with density of states (18 atoms, 150 k-points, 891-point k-mesh for the density of states, spin-polarised): 68 s on 16 vCPUs (AMD EPYC)."]}}